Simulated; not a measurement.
{"formula": "SrNiSi2O6", "space_group": "C2/c", "property": "lattice thermal conductivity", "of": {"temperature_K": 300}, "method": {"name": "the phonons' Boltzmann equation with three-phonon, four-phonon and isotope scattering but none by spins, and wave-like tunnelling between branches, on forces from r²SCAN+U", "program": "The DFT code, phono3py 4.13 and FourPhonon 1.3, with our own scripts for the force constants", "known_error": "In our test of r²SCAN near 300 K on 44 crystals that are bonded in three dimensions, it lay typically 13% above single crystals' measured values and 50% above polycrystals', and one in ten was off by a factor of 2. None of those was a metal or a magnet, or held hydrogen."}, "notes": ["The crystal is taken as perfectly ordered, and any mixing of its elements on one kind of site, as in a solid solution, would usually lower the conductivity, and greatly if their masses differ widely.", "The conductivity is a mean over directions, for the perfect lattice as it is at 0 K, whether or not that survives to this temperature.", "The force constants were fitted to the forces in 36 randomly displaced supercells, with Born charges found by perturbation theory with PBEsol+U, on the crystal as relaxed in that, with a U of 6.2 eV on Ni.", "The forces are those of the antiferromagnetic state that was calculated, at 0 K. Heat that the spins carry is left out, and so is their scattering of phonons. That scattering would lower the lattice's part, above all where the spins are disordered. In our test at 300 K, MnF₂, MnO and MnTe, and NiO and Fe₂O₃ with a U, came out at 0.7 to 1.4 times their measured conductivities, but Cr₂O₃ at 3.4 times.", "The strongest bonds set the cubic forces' share, which says little of a loosely held atom.", "The carriers' medians are weighted by the heat that each mode carries, and that of the free path needn't be the product of the other two. These medians follow whichever modes still carry the heat, so more scattering can raise them.", "Branches are counted from the lowest at each wavevector.", "The phonons' mesh has 350 wavevectors, and a listed mode's share of the heat is that of all its equivalent wavevectors together. The modes nearest Γ also stand for the longer waves that the mesh misses, so their shares, and those of the lowest frequencies, depend on the mesh.", "Tunnelling between branches is in the conductivity, and is left out of the shares of the heat and of the medians.", "An element's sites are numbered in the order in which the structure lists them.", "The heat capacity and the diffusivity too are the vibrations' alone.", "Wavevectors q are in the reciprocal axes of the conventional cell.", "The remaining notes are on the crystal's structure and ground state.", "In our tests on oxides of divalent Mn or Ni, the gap in r²SCAN with a U was mostly too narrow, by up to 1.8 eV.", "r²SCAN+U can choose the wrong magnetic order, or give one to a crystal that really has none."], "structure": {"cell": {"a": 9.822, "b": 9.184, "c": 5.261, "beta": 104.9}, "sites": [["Sr", "4e", 0, 0.1992, 0.25], ["Ni", "4e", 0, 0.5921, 0.25], ["Si", "8f", 0.2166, 0.0909, 0.7892], ["O", "8f", 0.1145, 0.4215, 0.1361], ["O", "8f", 0.1463, 0.2461, 0.7085], ["O", "8f", 0.1531, 0.0151, 0.0226]], "relaxed_in": "r²SCAN+U (U = 2.4 eV on Ni)", "starting_structure": "a calculated one from the Open Quantum Materials Database"}, "values": {"conductivity_W_per_m_K": 6.1, "conductivity_by_axis_W_per_m_K": {"a": 6.0, "b": 4.7, "c": 7.6}, "isotopically_pure_conductivity_W_per_m_K": 6.1, "conductivity_in_100_nm_grains_W_per_m_K": 4.3, "conductivity_by_axis_within_one_100_nm_grain_W_per_m_K": {"a": 3.9, "b": 3.3, "c": 5.6}, "frequency_below_which_heat_is_carried_in_100_nm_grains_cm-1": {"50%": 101, "90%": 366}, "percent_of_heat_by_the_lowest_three_branches_in_100_nm_grains": 46, "lattice_thermal_diffusivity_mm2_per_s": 2.5, "isochoric_heat_capacity_MJ_per_m3_K": 2.46, "heat_carriers": {"median_free_path_nm": 28, "median_speed_km_per_s": 3.5, "median_lifetime_ps": 6.7, "percent_of_heat_capacity_that_carries_half_the_heat": 0.78}, "frequency_below_which_heat_is_carried_cm-1": {"50%": 78, "90%": 304}, "percent_of_heat_by_frequency_cm-1": {"0 to 50": 29, "50 to 100": 33, "100 to 150": 16, "150 to 200": 6, "200 to 250": 3, "250 to 300": 3, "300 to 350": 3, "350 to 400": 1, "400 to 450": 1, "450 to 500": 2, "over 500": 4}, "percent_of_heat_by_branch": {"1": 20, "2": 18, "3": 22, "4": 7, "5": 8, "6": 2, "7 to 60": 24}, "modes_that_carry_the_most_heat": [{"branch": 3, "at": "q = (1/5, 0, 0)", "equivalent_wavevectors": 2, "frequency_cm-1": 49, "speed_km_per_s": 6.8, "lifetime_ps": 43, "percent_of_heat": 5.7}, {"branch": 3, "at": "q = (0, 1/5, 0)", "equivalent_wavevectors": 2, "frequency_cm-1": 48, "speed_km_per_s": 6.5, "lifetime_ps": 24, "percent_of_heat": 3.1}, {"branch": 3, "at": "q = (0, 0, 1/7)", "equivalent_wavevectors": 2, "frequency_cm-1": 72, "speed_km_per_s": 6.9, "lifetime_ps": 16, "percent_of_heat": 2.9}, {"branch": 1, "at": "q = (1/5, 0, 0)", "equivalent_wavevectors": 2, "frequency_cm-1": 28, "speed_km_per_s": 4.1, "lifetime_ps": 52, "percent_of_heat": 2.4}, {"branch": 2, "at": "q = (1/5, 1/5, 0)", "equivalent_wavevectors": 4, "frequency_cm-1": 41, "speed_km_per_s": 4.2, "lifetime_ps": 24, "percent_of_heat": 2.2}, {"branch": 1, "at": "q = (1/5, 1/5, 0)", "equivalent_wavevectors": 4, "frequency_cm-1": 35, "speed_km_per_s": 3.1, "lifetime_ps": 42, "percent_of_heat": 2.2}, {"branch": 2, "at": "q = (0, 0, 1/7)", "equivalent_wavevectors": 2, "frequency_cm-1": 37, "speed_km_per_s": 3.9, "lifetime_ps": 37, "percent_of_heat": 2.2}, {"branch": 1, "at": "q = (0, 0, 1/7)", "equivalent_wavevectors": 2, "frequency_cm-1": 36, "speed_km_per_s": 3.6, "lifetime_ps": 37, "percent_of_heat": 1.9}], "heat_capacity_weighted_anharmonic_linewidth_percent_of_frequency": 1.5, "cubic_forces_at_classical_thermal_displacements_percent_of_harmonic": 14, "four_phonon_percent_of_heat_carrying_phonons_scattering": 6, "tunnelling_percent_of_conductivity": 7}, "ground_state": {"method": "r²SCAN+U", "program": "dft", "energy_above_hull_meV_per_atom": 0, "magnetic_order": "antiferromagnetic"}, "notes_on_the_results": {"notes": ["The conductivity would be 6% higher without four-phonon scattering, and unchanged in the relaxation-time approximation.", "Our own correction for the longest sound waves, which phono3py's mesh samples poorly, gives 15% of the conductivity.", "The grains' walls are taken to scatter every phonon. The conductivity in grains includes 0.41 W/(m K) of tunnelling, which was calculated again with the walls' scattering added to the modes' widths. The values by axis within one grain include tunnelling.", "Tunnelling isn't calculated again for the mean values without four-phonon scattering and with one isotope of each element, but is held at 0.41 W/(m K).", "By the fitted force constants, the lowest optical mode at Γ is 74 cm⁻¹, moving the atoms mostly along a, with 51% of its kinetic energy on Sr, 34% on O (25% on O2) and 12% on Ni; and the lowest mode of the waves that double the cell, at q = (1/2, 1/2, 0), is 62 cm⁻¹, with 61% of its kinetic energy on Sr, 18% on O and 13% on Si. A mode can be low because its atoms are heavy, so these shares needn't show which atom is held most loosely.", "A separate calculation of its harmonic spectrum, by frozen waves, found no imaginary mode at its own wavevectors."]}, "run_times": {"this_property": ["Drawing of randomly displaced supercells: 3 s on 4 vCPUs (AMD EPYC).", "r²SCAN+U single point, 40 runs (spin-polarised): from 30 s (120 atoms, 3 k-points) to 2.2 min (160 atoms, 4 k-points) on 16 vCPUs, summing to 45 min.", "PBEsol+U single point, 2 runs (40 atoms, spin-polarised): 11 s (24 k-points) and 21 s (84 k-points) on 16 vCPUs (AMD EPYC).", "PBEsol+U relaxation (40 atoms, 24 k-points, spin-polarised, 6 steps): 18 s on 16 vCPUs (AMD EPYC).", "PBEsol+U single point with band energies, 3 runs (40 atoms, 84 k-points, spin-polarised): from 26 s (bands at 10 k-points) to 64 s (bands at 81 k-points) on 16 vCPUs (AMD EPYC), summing to 2.1 min.", "PBEsol+U DFPT permittivity and Born charges with their ground state (40 atoms, 24 k-points, further k-points of its own for the field's response, spin-polarised): 56 s on 16 vCPUs (AMD EPYC).", "phono3py and FourPhonon, phonon Boltzmann transport with three-phonon scattering and randomly sampled four-phonon processes, after a fit of force constants to given forces (20 atoms, 350 three-phonon q-points): 7.1 min on 16 vCPUs (AMD EPYC).", "Together these used 15 vCPU-hours."]}}